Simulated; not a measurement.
{"formula": "In2O3", "space_group": "Pbcn", "property": "electric field gradients and quadrupole couplings", "method": {"name": "r²SCAN", "program": "dft", "known_error": "In our tests on 74 crystals, 83 quadrupole couplings of various elements lay typically 10% from the measured ones, and within 25% four times in five, though small ones can be far off."}, "notes": ["The gradients are for atoms at rest. Vzz is the tensor's principal value of largest size. A coupling is the size of eQVzz/h, for the isotope's tabulated quadrupole moment Q (Stone, IAEA, INDC(NDS)-0833, 2021). A site's number counts its element's sites in the structure's order.", "Spin–orbit coupling is left out, which can move the gradients at and beside In. In our tests it moved some heavy elements' by next to nothing, and Bi's in Bi₂Se₃ by over half.", "The remaining notes are on the crystal's structure and ground state.", "The gap of an oxide of Zn, Cd, In or tetravalent Sn in r²SCAN is often half the real one."], "caution": "The crystal's structure or ground state is in some doubt; see the notes after the results.", "values": {"sites": {"In": {"Vzz_1e21_V_per_m2": 6.24, "asymmetry": 0.47, "Vzz_axis": "at 61° to its shortest bond (to O)", "isotope": "115In", "quadrupole_coupling_size_MHz": 116, "highest_NQR_line_MHz": 19.1}, "O1": {"Vzz_1e21_V_per_m2": -2.85, "asymmetry": 0.13, "isotope": "17O", "quadrupole_coupling_size_MHz": 1.76, "highest_NQR_line_MHz": 0.527}, "O2": {"Vzz_1e21_V_per_m2": -4.3, "asymmetry": 0.1, "isotope": "17O", "quadrupole_coupling_size_MHz": 2.66, "highest_NQR_line_MHz": 0.796}}}, "structure": {"cell": {"a": 7.974, "b": 5.516, "c": 5.611}, "sites": [["In", "8d", 0.1146, 0.2475, 0.0288], ["O", "4c", 0, 0.9573, 0.25], ["O", "8d", 0.1508, 0.3904, 0.3955]], "relaxed_in": "r²SCAN", "starting_structure": "a calculated one from the Materials Project"}, "ground_state": {"method": "r²SCAN", "program": "dft", "energy_above_hull_meV_per_atom": 39, "magnetic_order": "none"}, "notes_on_the_results": {"notes": ["By Löwdin's projections, In's p orbital along the axis of Vzz holds 0.37 electrons, and the two across it 0.39 each on average. These counts move charge from anions to cations, so they compare only between sites with like neighbours, and to about 0.03 electron. So small an imbalance says little about the gradient.", "The remaining notes are on the crystal's structure and ground state.", "The crystal lies 39 meV per atom above another structure of this formula, a measured one (COD 2310009) in space group Ia-3."]}, "run_times": {"this_property": ["r²SCAN single point with electric field gradients (20 atoms, 150 k-points): 28 s on 4 vCPUs (Intel Xeon).", "r²SCAN single point (20 atoms, 150 k-points): 29 s on 4 vCPUs (AMD EPYC).", "Together these used 3.8 vCPU-minutes."]}}